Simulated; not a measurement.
{"formula": "BaNbVO6", "space_group": "P3", "property": "surface energy and band edges", "of": {"face": "(1 0 -1 1)", "terminations": ["2 O, with Nb at 0.33 Å beneath it as cut", "2 O, with V at 0.28 Å beneath it as cut"]}, "method": {"name": "r²SCAN on a slab", "program": "dft"}, "notes": ["The cut breaks 5.3 Ba–O (2.68 to 2.72 Å), 2.6 Nb–O (1.87 Å) and 2.6 V–O (1.75 Å) bonds per nm², for the two new faces together.", "The slab's two sides differ, so its energy and stress are their means, and any pair of numbers is in the order of the terminations.", "The slab is bare and stoichiometric. A learned potential (PET-OMat) chose its cut.", "The remaining notes are on the crystal's structure and ground state.", "In our tests on thirteen oxides of pentavalent V, the gap in r²SCAN was from 13% narrower than the measured one to 30% wider, and more often wider."], "caution": "Some of these results are doubtful; see the notes after them.", "values": {"mean_surface_energy_J_per_m2": null, "ionisation_energy_eV": null, "electron_affinity_eV": null}, "structure": {"cell": {"a": 5.203, "c": 5.691}, "sites": [["Ba", "1a", 0, 0, 0], ["Nb", "1b", "1/3", "2/3", 0.4543], ["V", "1c", "2/3", "1/3", 0.5493], ["O", "3d", 0.3961, 0.0156, 0.3083], ["O", "3d", 0.4084, 0.397, 0.6957]], "relaxed_in": "r²SCAN", "starting_structure": "a calculated one from the Alexandria database", "slab": {"atoms": 45, "thickness_A": 17.7, "surface_cell": {"a": 5.2, "b": 7.71, "gamma": 70.3}}}, "ground_state": {"method": "r²SCAN", "program": "dft", "energy_above_hull_meV_per_atom": 58, "magnetic_order": "none"}, "notes_on_the_results": {"notes": ["As cut, the slab has an electric field inside, from a polar cut or from charge that passes between its sides, and it wasn't relaxed. Another termination of this face needn't have one. Such a field tilts a slab's levels, and makes its energy depend on its thickness. So its figures are unreliable, and none is given as a value."], "on_the_method": {"known_error": "None applies, since it gives no value."}}, "run_times": {"this_property": ["The learned potential PET-OMat, first guess at the structure, which DFT may not use (9 atoms): 10 s on 4 vCPUs (AMD EPYC).", "The learned potential PET-OMat, screening and relaxations of candidate slabs, 5 runs (at most 128 atoms): from 88 s (1 face) to 6.8 min (13 faces) on 16 vCPUs, summing to 15 min.", "r²SCAN single point, 10 runs (cell with vacuum): from 12 s (36 atoms, 12 k-points) to 49 s (90 atoms, 8 k-points) on 16 vCPUs, summing to 4.4 min.", "r²SCAN single point, 5 runs: from 16 s (9 atoms, 84 k-points) to 33 s (18 atoms, 48 k-points) on 4 vCPUs (Intel Xeon), summing to 2.1 min.", "r²SCAN relaxation in a fixed cell, 4 runs (cell with vacuum): from 22 s (54 atoms, 6 k-points, 9 steps) to 77 s (90 atoms, 8 k-points, 10 steps) on 16 vCPUs, summing to 2.8 min.", "r²SCAN single point with band energies, 2 runs (bands at 22 k-points, cell with vacuum): 39 s (54 atoms, 12 k-points) and 1.7 min (90 atoms, 8 k-points) on 16 vCPUs (AMD EPYC).", "r²SCAN single point with band energies (9 atoms, 4×4×4 k-mesh, bands at 1 k-point): 8 s on 4 vCPUs (Intel Xeon).", "HSE06 single point with band energies (9 atoms, 4×4×4 k-mesh, bands at 4 k-points): 17 s on 16 vCPUs (AMD EPYC).", "HSE06 single point (54 atoms, 6 k-points, cell with vacuum): 6.4 min on 16 vCPUs (Intel Xeon).", "Together these used 8.5 vCPU-hours.", "These runs were for 5 cuts of its faces together."]}}